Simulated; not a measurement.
{"reaction": "AlMe2(OiPr) + H2O → AlMe(OH)(OiPr) + CH4", "what": "Exchange of Me in isopropoxodimethylaluminium (DMAI) with H2O, in the gas", "ligands": {"Me": "methyl", "OiPr": "isopropoxo", "OH": "hydroxo"}, "about": "Each species is calculated as one uncharged molecule in vacuum, in its lowest form found, whatever its form in a real solid, liquid or vapour. Molecules are chosen to fill series, and some have never been made.", "series": ["Exchange of Me in MMe2(OiPr) with H2O, in the gas", "Exchange of Me in AlMe2Z with H2O, in the gas", "Exchange of Me in AlMe2(OiPr) with a co-reactant, in the gas"], "method": {"program": "The DFT code, in Gaussian basis sets, with all electrons and scalar relativity (X2C).", "structures": "Shapes, conformers and spins were searched with the learned potential OrbMol-v2. The lowest few of each spin were then relaxed in PBE0-D3(BJ), which also gave the harmonic vibrations. That used x2c-TZVPPall on C and H, and the energies' basis on other atoms.", "energies": "Single points on those structures, each with a search for lower electronic states, in x2c-TZVPPall (quadruple zeta from K on) with added diffuse functions, and with no counterpoise correction. Open shells are unrestricted, and so is a singlet where that lowers it. Each species has the spin that is lowest in ωB97M-V, which is the main method. ωB97M(2) is a double hybrid.", "CCSD(T)": "On restricted Hartree–Fock orbitals, in x2c-TZVPPall, plus MP2's change on going to x2c-QZVPPall with added diffuse functions. Hf to Hg instead have cc-pwCVTZ-PP and cc-pwCVQZ-PP, with core potentials. The valence is correlated, with any shells just under it, and the rest is frozen. It isn't extrapolated to a complete basis.", "thermal_terms": "An ideal gas at 1 bar, of rigid rotors with PBE0-D3(BJ)'s unscaled harmonic vibrations. The entropy of modes under about 100 cm⁻¹ is damped by Grimme's formula. Only one conformer counts, so entropies and free energies of floppy molecules are rough. All the methods share these terms, and the spin–orbit shift.", "charges_and_bond_orders": "Intrinsic charges and spin populations come from the DFT code's own form of intrinsic atomic orbitals, and bond orders are Wiberg–Mayer indices in similar orbitals.", "spin_orbit_coupling": "Only degenerate radicals' first-order lowering is counted, from their PBE0 orbitals, or for a free atom from the DFT code's built-in PBE atom."}, "check_against_measurements": "This reaction counts as unchecked, as the check had too few cases like it. On 30 measured exchange enthalpies (nearly all the mean, per ligand, of replacing all of a centre's halides, methyls or hydrides with HF or water), ωB97M-V is off by a mean of 5 kJ/mol (11%), and passes the marks that were set beforehand.", "check_of_the_search": "Of 139 random reactions that were searched again, with 2.5 times the effort and other random starts, 0 of 263 species and 2 of 32 saddles came out over 4 kJ/mol lower. The largest fall in a barrier was 41 kJ/mol (13%). The reaction enthalpies moved by a mean of 0.1 kJ/mol (0.04%). That leaves out 1 whose repeat hadn't ended.", "products_less_reactants": {"enthalpy_at_298_K_kJ_per_mol": {"ωB97M-V": -137.3, "PBE0-D3(BJ)": -131.5, "r²SCAN-D4": -142.0, "ωB97M(2)": -138.1, "CCSD(T)": -140.3}, "agreement": "The 5 values agree on its sign. They span 10 kJ/mol, or 8% of ωB97M-V's.", "its_parts_kJ_per_mol": {"ωB97M-V electronic energy": -140.2, "spin–orbit shift": 0.0, "PBE0-D3(BJ) zero-point energy": 5.4, "heating to 298 K": -2.6}, "PBE0-D3(BJ)_entropy_at_298_K_J_per_mol_K": -25, "ωB97M-V_Gibbs_energy_at_1_bar_kJ_per_mol": {"298 K": -130, "500 K": -125, "700 K": -121}, "D3(BJ)_dispersion's_part_of_PBE0's_value_kJ_per_mol": 1.0}, "barrier": {"path": "One step, in the reactant's spin, in which one molecule of the co-reactant binds to the centre, and passes a hydrogen to the leaving ligand's donor atom. No other mechanism was searched, and one may be faster. Any complex of the two reactants isn't calculated here. Where a Lewis acid meets a base such as NH3 or H2O, the barrier from their complex can be higher by 100 kJ/mol or more.", "search": "It's the lowest found in 32 tries with the learned potential OrbMol-v2, refined in PBE0-D3(BJ). Only the potential's own saddle, which lies close by, was followed downhill to both sides.", "check_against_measurements": "This kind of step is unchecked, as the check had no such case. A check on 9 measured activation energies (of β-hydride elimination from alkyls of B, Al and Ga, and of the decay of SiH4, Si2H6 and GeH4) missed its marks, as only 5 gave a saddle in PBE0. With ωB97M-V added for such saddles, 9 of the same cases give one, and ωB97M-V is off by a mean of 10 kJ/mol (6.3%), and most on Si2H6, whose saddle lies under its products. Its changes between like molecules are 83% off, and too few are clear for a verdict.", "notes": ["The saddle lies below the separate reactants, which first bind to each other."], "from_the_separate_reactants_to_the_saddle_without_tunnelling": {"enthalpy_at_298_K_kJ_per_mol": {"ωB97M-V": -5.9, "PBE0-D3(BJ)": -15.4, "r²SCAN-D4": -25.8, "ωB97M(2)": -0.9, "CCSD(T)": -2.4}, "agreement": "The 5 values leave its sign open, as at least one is within 4 kJ/mol of zero. They span 25 kJ/mol, or 420% of ωB97M-V's.", "its_parts_kJ_per_mol": {"ωB97M-V electronic energy": 0.1, "spin–orbit shift": 0.0, "PBE0-D3(BJ) zero-point energy": -0.1, "heating to 298 K": -6.0}, "PBE0-D3(BJ)_entropy_at_298_K_J_per_mol_K": -155, "ωB97M-V_Gibbs_energy_at_1_bar_kJ_per_mol": {"298 K": 40, "500 K": 71, "700 K": 102}, "D3(BJ)_dispersion's_part_of_PBE0's_value_kJ_per_mol": -8.0}, "saddle_in_PBE0-D3(BJ)": {"imaginary_wavenumber_cm⁻¹": 1207, "breaking": [{"bond": "O–H", "length_Å": 1.189, "order": 0.43}, {"bond": "Al–C", "length_Å": 2.126, "order": 0.4}], "forming": [{"bond": "C–H", "length_Å": 1.483, "order": 0.34}, {"bond": "Al–O", "length_Å": 1.866, "order": 0.42}], "moving_hydrogen's_intrinsic_charge_e": 0.34, "centre's_intrinsic_charge_e": 1.33, "atoms_Å": "Al 0.000 0.000 0.000; C -1.703 0.216 -1.253; H -2.353 1.025 -0.918; H -2.316 -0.505 -1.802; H -1.032 0.622 -2.023; C 0.374 1.613 1.018; H -0.510 1.976 1.547; H 0.724 2.426 0.375; H 1.154 1.439 1.765; C 2.512 0.022 -2.608; C 2.532 -0.516 -1.188; C 3.440 -1.724 -1.062; O 1.236 -0.873 -0.788; H 3.515 0.299 -2.941; H 1.876 0.907 -2.678; H 2.117 -0.737 -3.288; H 2.922 0.275 -0.529; H 3.442 -2.093 -0.035; H 3.084 -2.526 -1.713; H 4.466 -1.478 -1.344; O -1.093 -1.301 0.772; H -1.593 -0.810 -0.190; H -0.825 -2.211 0.621"}}, "rates": {"method": "Transition-state theory for this one path, with no tunnelling or recrossing, for a free precursor molecule in 100 Pa of the co-reactant. It's capped where the step or its reverse would outrun the collisions of hard spheres 5 Å across. Where the two bind by over about 90 kJ/mol, most of the precursor can be held as their complex, and reacts more slowly than this. It's the forward rate alone, in the high-pressure limit, so a small molecule at a reactor's pressure can be far slower, and a surface far faster. The rates aren't checked against measurements, and an error of 10 kJ/mol changes one 8-fold at 300 °C. The methods share their entropies, whose error can be tenfold too, and isn't in the spread.", "200 °C": {"log10_of_the_rate_per_s": {"ωB97M-V": 2.6, "PBE0-D3(BJ)": 3.6, "r²SCAN-D4": 4.8, "ωB97M(2)": 2.0, "CCSD(T)": 2.2}, "spread_across_methods_in_powers_of_ten": 2.8, "in_ωB97M-V": {"set_by": "the saddle", "ΔH_kJ_per_mol": -6, "log10_of_the_prefactor_of_exp(−ΔH/RT)_per_s": 1.9}}, "300 °C": {"log10_of_the_rate_per_s": {"ωB97M-V": 2.5, "PBE0-D3(BJ)": 3.4, "r²SCAN-D4": 4.3, "ωB97M(2)": 2.1, "CCSD(T)": 2.2}, "spread_across_methods_in_powers_of_ten": 2.3, "in_ωB97M-V": {"set_by": "the saddle", "ΔH_kJ_per_mol": -6, "log10_of_the_prefactor_of_exp(−ΔH/RT)_per_s": 2.0}}, "400 °C": {"log10_of_the_rate_per_s": {"ωB97M-V": 2.5, "PBE0-D3(BJ)": 3.3, "r²SCAN-D4": 4.1, "ωB97M(2)": 2.1, "CCSD(T)": 2.3}, "spread_across_methods_in_powers_of_ten": 1.9, "in_ωB97M-V": {"set_by": "the saddle", "ΔH_kJ_per_mol": -5, "log10_of_the_prefactor_of_exp(−ΔH/RT)_per_s": 2.2}}}, "species": [{"species": "AlMe2(OiPr)", "name": "isopropoxodimethylaluminium (DMAI)", "formula": "C5H13AlO", "spin": "singlet", "starts_relaxed": {"by the learned potential": 32, "by DFT, until clearly higher": 3}, "in_PBE0-D3(BJ)": {"bonds_to_the_centre": [{"ligand": "Me", "count": 2, "distances_Å": {"Al–C": 1.944}, "bond_order": 0.83, "relaxed_force_constant_N_per_m": 237, "ligand's_intrinsic_charge_e": -0.38}, {"ligand": "OiPr", "count": 1, "distances_Å": {"Al–O": 1.697}, "bond_order": 0.82, "relaxed_force_constant_N_per_m": 389, "ligand's_intrinsic_charge_e": -0.49}], "angles_degrees": {"C–Al–C": [125], "C–Al–O": [116, 118]}, "centre's_charge_e": {"intrinsic": 1.26, "Bader": 2.36}, "dipole_moment_D": 0.89, "highest_filled_level_eV": -7.51, "orbital_gap_eV": 7.06, "zero_point_energy_kJ_per_mol": 444.2, "entropy_at_298_K_J_per_mol_K": 440, "strongest_harmonic_infrared_bands_[cm⁻¹,km/mol]": [[720, 120], [765, 130], [1066, 127], [1202, 150], [3127, 124]], "atoms_Å": "Al 0.000 0.000 0.000; C -1.861 -0.371 -0.423; H -2.332 -0.948 0.379; H -1.961 -0.948 -1.344; H -2.444 0.548 -0.528; C 0.615 1.293 1.327; H -0.212 1.831 1.797; H 1.281 2.037 0.880; H 1.185 0.806 2.124; C 3.123 -0.512 -2.158; C 2.566 -0.912 -0.805; C 3.035 -2.294 -0.392; O 1.161 -0.894 -0.857; H 4.215 -0.514 -2.149; H 2.783 0.488 -2.433; H 2.779 -1.211 -2.923; H 2.924 -0.188 -0.057; H 2.632 -2.560 0.587; H 2.689 -3.036 -1.115; H 4.125 -2.339 -0.340"}}, {"species": "H2O", "name": "water", "formula": "H2O", "smiles": "O", "spin": "singlet"}, {"species": "AlMe(OH)(OiPr)", "name": "hydroxo(isopropoxo)(methyl)aluminium", "formula": "C4H11AlO2", "spin": "singlet", "starts_relaxed": {"by the learned potential": 36, "by DFT, until clearly higher": 3}, "in_PBE0-D3(BJ)": {"bonds_to_the_centre": [{"ligand": "Me", "count": 1, "distances_Å": {"Al–C": 1.938}, "bond_order": 0.83, "relaxed_force_constant_N_per_m": 243, "ligand's_intrinsic_charge_e": -0.38}, {"ligand": "OH", "count": 1, "distances_Å": {"Al–O": 1.703}, "bond_order": 0.79, "relaxed_force_constant_N_per_m": 385, "ligand's_intrinsic_charge_e": -0.51}, {"ligand": "OiPr", "count": 1, "distances_Å": {"Al–O": 1.684}, "bond_order": 0.82, "relaxed_force_constant_N_per_m": 407, "ligand's_intrinsic_charge_e": -0.47}], "angles_degrees": {"C–Al–O": [119, 123], "O–Al–O": [117]}, "centre's_charge_e": {"intrinsic": 1.36, "Bader": 2.43}, "dipole_moment_D": 1.09, "highest_filled_level_eV": -7.86, "orbital_gap_eV": 7.3, "zero_point_energy_kJ_per_mol": 388.9, "entropy_at_298_K_J_per_mol_K": 417, "strongest_harmonic_infrared_bands_[cm⁻¹,km/mol]": [[338, 92], [615, 168], [750, 104], [1050, 96], [1221, 321]], "atoms_Å": "Al 0.000 0.000 0.000; C 1.303 0.327 1.396; H 0.831 0.356 2.382; H 2.057 -0.464 1.431; H 1.819 1.276 1.243; O -0.971 -1.397 -0.061; H -0.931 -2.096 0.586; C -0.704 0.129 -3.354; C -1.022 1.238 -2.368; C -2.488 1.242 -1.979; O -0.204 1.136 -1.227; H -0.944 -0.844 -2.917; H -1.283 0.244 -4.273; H 0.356 0.143 -3.614; H -0.783 2.200 -2.838; H -2.758 0.288 -1.518; H -2.691 2.044 -1.268; H -3.125 1.392 -2.854"}}, {"species": "CH4", "name": "methane", "formula": "CH4", "smiles": "C", "spin": "singlet"}], "run_times": ["search over shapes, conformers and spins, with the learned potential OrbMol-v2, 4 runs (3 to 20 atoms): 13 to 88 s each on 4 vCPUs (AMD EPYC, Intel Xeon).", "PBE0-D3(BJ) relaxations and vibrations, in the DFT code, 2 runs (18 to 20 atoms): 102 to 104 s each on 8 vCPUs (AMD EPYC).", "single points in four functionals, with PBE0's charges and bond orders, in the DFT code, 3 runs (18 to 23 atoms): 52 to 66 s each on 8 vCPUs (AMD EPYC).", "PBE0-D3(BJ) relaxations and vibrations, in the DFT code, 2 runs (3 to 5 atoms): 7 s each on 4 vCPUs (AMD EPYC).", "single points in four functionals, with PBE0's charges and bond orders, in the DFT code, 2 runs (3 to 5 atoms): 13 to 14 s each on 4 vCPUs (AMD EPYC).", "CCSD(T) in a triple-zeta basis, and MP2 in a quadruple-zeta one, in the DFT code, 2 runs (18 to 20 atoms): 114 to 136 s each on 16 vCPUs (AMD EPYC).", "CCSD(T) in a triple-zeta basis, and MP2 in a quadruple-zeta one, in the DFT code, 2 runs (3 to 5 atoms): 3 to 5 s each on 4 vCPUs (AMD EPYC).", "search for the saddle point, with the learned potential OrbMol-v2 (23 atoms): 600 s on 4 vCPUs (AMD EPYC).", "PBE0-D3(BJ) saddle search and vibrations, in the DFT code (23 atoms): 57 s on 8 vCPUs (AMD EPYC).", "CCSD(T) in a triple-zeta basis, and MP2 in a quadruple-zeta one, in the DFT code (23 atoms): 165 s on 32 vCPUs (AMD EPYC)."]}